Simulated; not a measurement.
{"title": "In dissolved in TaSi₂", "series": ["Guests in TaSi₂, between the sites", "Guests in TaSi₂, on the Si site", "Guests in TaSi₂, on the Ta site", "In in silicides, between the sites", "In in silicides, on a metal's site", "In in silicides, on a non-metal's site"], "method": "Plane-wave PAW DFT in our DFT code, in a neutral periodic cell of the ideal crystal, of fixed size, at 0 K, with no zero-point energy or spin–orbit coupling. The learned potential PET-OMat-S 1.0 proposed starting structures, and gives none of the values. r²SCAN relaxed them with quicker settings: a 2×2×2 k-mesh, a smearing of 0.2 eV, coarser grids, larger cores for a host's late metals, and plane waves that fade out around 390 eV. r²SCAN's energies are single points at those structures, on a 5×5×5 mesh (interpolated from a coarser one) with that cutoff at 390 eV and a search for lower electronic and magnetic states, and are extrapolated from a smearing of 0.1 eV to none. PBEsol, RPBE and optB86b-vdW gave single points on the coarse mesh, with spin only where r²SCAN has moments and with those structures stretched to each one's own lattice, and take r²SCAN's correction for the mesh. Tantalum has 13 valence electrons.", "definitions": "A solution energy is that of putting one guest atom in the crystal, and is positive where that costs energy. The guest comes from body-centred tetragonal In. A removed host atom goes to a reservoir at either of two limits. Each is where the host meets that pure element (body-centred cubic Ta; diamond-cubic Si) or, if that comes first, where the other element's vacancies cost nothing. Each method has its own limits, which are named as in r²SCAN. These are outer bounds, which ignore antisites, the host's other compounds and any that the guest would form. A relaxation volume is by how much the defect would swell the crystal at a fixed shape (which the bulk modulus also assumes), from the cell's pressure. The strain energy is roughly what that swelling would take off the solution energy, and hasn't been taken off. A route's highest saddle includes the making of any vacancy, and so is its activation energy in equilibrium, along its easiest direction. Routes and sites that aren't listed aren't compared, and may be lower.", "known_errors": "These solution energies haven't been checked against measurements. Interstitials' barriers in compounds haven't been checked against measurements. In compounds, activation energies were on average 51% off the measured ones, and 9 of 10 were too high. That misses our mark for the values. In tests, a final mesh 1.6 times as dense moved 9 solution energies by 0.03 eV on average (0.9% of their size, and 0.06 eV at most). Cells of twice the size moved 15 solution energies by 0.05 eV on average (1.4% of their size, and 0.19 eV at most). VASP in our DFT code's place moved 9 solution energies by 0.01 eV on average (0.3% of their size, and 0.03 eV at most).", "host": {"name": "TaSi₂", "structure": "CrSi₂ type", "space_group": "P6_222 (180)", "r²SCAN lattice constants, Å": [4.777, 4.777, 6.556], "r²SCAN bulk modulus, GPa": 196, "supercell": "162 sites, at least 13.11 Å from their images", "formation energy, eV per atom": {"r²SCAN": -0.46, "PBEsol": -0.58, "RPBE": -0.44, "optB86b-vdW": -0.45}, "r²SCAN mean Bader charges, e": {"Ta": 0.94, "Si": -0.47}, "r²SCAN chemical potentials, in eV from the pure elements'": {"Ta-rich": {"Ta": 0.0, "Si": -0.69}, "Si-rich": {"Ta": -1.38, "Si": 0.0}}}, "sites": {"on the Ta site": {"solution energy, eV": {"against pure Ta": {"r²SCAN": 5.1, "PBEsol": 4.77, "RPBE": 4.83, "optB86b-vdW": 4.76}, "Ta-rich": {"r²SCAN": 5.1, "PBEsol": 4.77, "RPBE": 4.83, "optB86b-vdW": 4.76}, "Si-rich": {"r²SCAN": 3.72, "PBEsol": 3.02, "RPBE": 3.5, "optB86b-vdW": 3.4}}, "agreement": "r²SCAN, PBEsol, RPBE and optB86b-vdW put its value against pure Ta from 4.76 to 5.10 eV, a spread of 7% of r²SCAN's value.", "in r²SCAN": {"guest's nearest atoms' distances, Å": {"Si": [2.69, 2.69, 2.69, 2.69, 2.83, 2.83, 2.83, 2.84, 2.96, 2.96], "Ta": [3.23, 3.23, 3.23, 3.23]}, "guest's Bader charge, e": 0.62, "guest's Bader volume, Å³": 15.0, "guest's moment, μB": 0.0, "relaxation volume, Å³": 7.9, "those distances in the perfect crystal, Å": {"Si": [2.6, 2.6, 2.6, 2.6, 2.72, 2.72, 2.72, 2.72, 2.83, 2.83], "Ta": [3.24, 3.24, 3.24, 3.24]}, "guest's distance from the site, Å": 0.0, "largest move of a host atom, Å": 0.13, "strain energy of the fixed cell, eV": 0.02, "atoms around the guest (x y z from it, Å)": "Si -1.24 -0.68 2.29; Si 1.24 0.68 2.29; Si 1.24 -0.68 -2.29; Si -1.24 0.68 -2.29; Si 2.48 -1.37 0.04; Si -2.48 1.38 0.04; Si -2.48 -1.38 -0.04; Si 2.48 1.38 -0.04; Si 0.00 -2.96 0.00; Si 0.00 2.96 0.00; Ta -1.18 -2.06 -2.19; Ta 1.18 -2.06 2.19; Ta 1.18 2.06 -2.19; Ta -1.18 2.06 2.19"}}, "on the Si site": {"solution energy, eV": {"against pure Si": {"r²SCAN": 1.87, "PBEsol": 2.0, "RPBE": 2.01, "optB86b-vdW": 1.86}, "Ta-rich": {"r²SCAN": 1.18, "PBEsol": 1.13, "RPBE": 1.34, "optB86b-vdW": 1.18}, "Si-rich": {"r²SCAN": 1.87, "PBEsol": 2.0, "RPBE": 2.01, "optB86b-vdW": 1.86}}, "agreement": "r²SCAN, PBEsol, RPBE and optB86b-vdW put its value against pure Si from 1.86 to 2.01 eV, a spread of 8% of r²SCAN's value.", "in r²SCAN": {"guest's nearest atoms' distances, Å": {"Si": [2.65, 2.65, 2.75, 2.82, 2.82, 3.17, 3.17, 3.26, 3.27], "Ta": [2.71, 2.71, 2.83, 2.83, 2.86]}, "guest's Bader charge, e": 0.01, "guest's Bader volume, Å³": 15.7, "guest's moment, μB": 0.0, "relaxation volume, Å³": 9.5, "those distances in the perfect crystal, Å": {"Si": [2.55, 2.55, 2.62, 2.83, 2.83, 3.15, 3.15], "Ta": [2.6, 2.6, 2.72, 2.72, 2.83]}, "guest's distance from the site, Å": 0.06, "largest move of a host atom, Å": 0.12, "strain energy of the fixed cell, eV": 0.02, "atoms around the guest (x y z from it, Å)": "Si -0.06 -1.40 -2.24; Si -1.24 0.64 2.25; Ta -0.01 1.44 -2.29; Ta 1.25 -0.73 2.29; Si -2.38 -1.38 0.00; Si 2.48 -1.34 0.03; Si 0.08 2.82 -0.03; Ta -2.45 1.41 0.01; Ta -0.01 -2.83 -0.01; Ta 2.48 1.43 0.00; Si -2.31 -0.03 -2.17; Si -1.18 -1.99 2.17; Si 2.43 -0.02 -2.18; Si 1.20 2.12 2.18"}}, "added, as an interstitial": {"solution energy, eV": {"r²SCAN": 5.75, "PBEsol": 5.77, "RPBE": 5.76, "optB86b-vdW": 5.62}, "agreement": "r²SCAN, PBEsol, RPBE and optB86b-vdW put it from 5.62 to 5.77 eV, a spread of 3% of r²SCAN's value.", "in r²SCAN": {"form": "The guest is on a site of Si, 0.12 Å from its centre. An atom of Si (3.7 Å from the guest) lies off the sites, 2.22 Å from an atom of Si.", "guest's nearest atoms' distances, Å": {"Si": [2.64, 2.68, 2.78, 2.84, 2.91, 3.2, 3.21, 3.29, 3.31], "Ta": [2.72, 2.73, 2.85, 2.87, 2.88]}, "guest's moment, μB": 0.0, "relaxation volume, Å³": 27.1, "atoms around the guest (x y z from it, Å)": "Si 1.15 0.80 2.24; Si -1.22 0.79 -2.25; Ta 1.18 -0.66 -2.36; Ta -1.36 -0.65 2.28; Si -0.05 2.78 -0.02; Si -2.46 -1.43 0.00; Ta 2.41 1.52 -0.02; Ta -0.08 -2.86 -0.04; Ta -2.48 1.46 -0.03; Si 2.72 -0.96 -0.38; Si -1.18 2.06 2.15; Si 1.07 2.07 -2.20; Si -1.30 -2.06 -2.20; Si 0.68 -2.11 2.45", "strain energy of the fixed cell, eV": 0.19}}}, "compared": {"Ta-rich": {"lowest of these sites": {"r²SCAN": "Si site", "PBEsol": "Si site", "RPBE": "Si site", "optB86b-vdW": "Si site"}, "each route's highest saddle over the guest on its lowest site, eV": {"as an interstitial": {"r²SCAN": 6.67, "PBEsol": 6.59, "RPBE": 6.35, "optB86b-vdW": 6.38}, "by Si vacancies": {"r²SCAN": 2.06, "PBEsol": 2.18, "RPBE": 1.82, "optB86b-vdW": 1.95}}, "lowest of these routes": {"r²SCAN": "by Si vacancies", "PBEsol": "by Si vacancies", "RPBE": "by Si vacancies", "optB86b-vdW": "by Si vacancies"}}, "Si-rich": {"lowest of these sites": {"r²SCAN": "Si site", "PBEsol": "Si site", "RPBE": "Si site", "optB86b-vdW": "Si site"}, "each route's highest saddle over the guest on its lowest site, eV": {"as an interstitial": {"r²SCAN": 5.98, "PBEsol": 5.72, "RPBE": 5.69, "optB86b-vdW": 5.7}, "by Si vacancies": {"r²SCAN": 2.75, "PBEsol": 3.05, "RPBE": 2.48, "optB86b-vdW": 2.63}}, "lowest of these routes": {"r²SCAN": "by Si vacancies", "PBEsol": "by Si vacancies", "RPBE": "by Si vacancies", "optB86b-vdW": "by Si vacancies"}}}, "run_times": ["r²SCAN relaxation of the perfect supercell, in our DFT code (162 atoms): 145 s on 16 vCPUs (AMD EPYC).", "r²SCAN single points at the full cutoff, on the fine mesh with a search for lower electronic states, and on the coarse mesh, in our DFT code, 7 runs (162 to 163 atoms): 314 to 571 s each on 32 vCPUs (AMD EPYC, Intel Xeon).", "single points in PBEsol, RPBE, optB86b-vdW, in our DFT code, 4 runs (162 to 163 atoms): 171 to 1,059 s each on 8 vCPUs (AMD EPYC, AMD EPYC 9755, Intel Xeon).", "relaxations of a reference crystal or molecule in each functional, in our DFT code, 8 runs (1 to 9 atoms): 5 to 43 s each on 8 vCPUs (AMD EPYC).", "a search for single sites' forms with the learned potential PET-OMat-S 1.0, which only proposes structures, 2 runs (162 atoms): 44 to 50 s each on 4 vCPUs (AMD EPYC, Intel Xeon).", "r²SCAN relaxations of one site, in our DFT code, 2 runs (162 atoms): 140 to 181 s each on 8 vCPUs (Intel Xeon).", "a search for forms and paths with the learned potential PET-OMat-S 1.0, which only proposes structures, 2 runs (163 atoms): 1,360 to 1,727 s each on 8 vCPUs (AMD EPYC, Intel Xeon).", "a stretch of the search for the lowest path, which is many r²SCAN relaxations and elastic bands, in our DFT code, 13 runs (163 atoms): 931 to 3,725 s each on 16 vCPUs (AMD EPYC, Intel Xeon)."]}